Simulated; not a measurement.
{"formula": "NiBi2", "space_group": "C2/m", "property": "electron–phonon coupling and superconductivity", "method": {"name": "Harmonic phonons and their coupling to the electrons by linear response in PBEsol, with spin–orbit coupling, and then the isotropic Eliashberg equations, with an assumed μ* of 0.13, the conventional value (arXiv:cond-mat/9604124), which we take at the phonons' root mean square energy", "program": "dft", "known_error": "In our tests on 11 heavy superconductors it gave 0.4 to 3.4 times the measured transition temperatures, and typically 0.8 times."}, "notes": ["The mesh of phonons stands for a supercell 12 Å wide. The electrons' smearing of 0.4 eV, with which the phonons were calculated, can hide a weak charge-density wave. For the sums over the Fermi surface, the phonons and their coupling were interpolated onto a much denser mesh.", "In our test, V and two compounds of Ni got three to five times their measured transitions, and other crystals that are rich in V, Cr or Ni may too.", "Our own script gets the gap at 0 K, which is Δ and not 2Δ, from the isotropic transition by Mitrović's fit, the coherence length from that gap, and the penetration depth from λ and the plasma energy, as means over directions for a crystal without defects.", "It's in PBEsol since we don't run r²SCAN's linear response with spin–orbit coupling.", "The remaining notes are on the crystal's structure and ground state.", "The measured crystal that matches it was made under high pressure, and may be only metastable at normal pressure.", "A real form can lie above another if it is made at high pressure or temperature. DFT can also misrank two forms, as r²SCAN puts rutile above anatase, and hcp Co above bcc."], "caution": "Some of these results are doubtful; see the notes after them.", "structure": {"cell": {"a": 13.041, "b": 4.059, "c": 5.555, "beta": 100.12}, "sites": [["Ni", "4i", 0.2307, 0, 0.3506], ["Bi", "4i", 0.1632, 0, 0.8194], ["Bi", "4i", 0.4099, 0, 0.6897]], "relaxed_in": "r²SCAN", "starting_structure": "a measured one from the Crystallography Open Database"}, "values": {"electron_phonon_coupling_lambda": 0.5, "lambda_by_the_element_that_moves": {"Ni": 0.1, "Bi": 0.4}, "three_lowest_branches_share_of_lambda_percent": 26, "most_strongly_coupled_share_of_the_zone_that_gives_half_of_lambda_percent": 44, "superconducting_temperature_K": 0.63, "superconducting_temperature_at_other_mu_star_K": {"0.10": 1.1, "0.16": 0.32}, "superconducting_temperature_anisotropic_K": 0.66, "superconducting_temperature_by_mcmillans_formula_K": 0.72, "superconducting_temperature_by_allen_and_dynes_formula_K": 0.73, "superconducting_gap_meV": 0.096, "london_penetration_depth_nm": 68, "coherence_length_nm": 700, "sommerfeld_coefficient_with_phonon_enhancement_mJ_per_K2_per_mol_of_formula_units": 5.1, "states_of_both_spins_at_fermi_level_per_eV_per_atom": 0.48, "plasma_energy_eV": 3.5, "root_mean_square_fermi_speed_1e6_m_per_s": 0.48, "coupling_weighted_logarithmic_mean_phonon_energy_meV": 8.5, "coupling_weighted_root_mean_square_phonon_energy_meV": 11, "lambda_times_mean_square_phonon_energy_meV2": 56, "phonon_energy_below_which_half_of_lambda_lies_meV": 8.3, "highest_phonon_energy_meV": 26}, "ground_state": {"method": "r²SCAN", "program": "dft", "energy_above_hull_meV_per_atom": 21, "magnetic_order": "none"}, "notes_on_the_results": {"notes": ["The values aren't for the structure given, but for the one to which it relaxes again in PBEsol without spin–orbit coupling, where its volume is 4.6% smaller.", "The anisotropic transition temperature is from equations that let the gap vary over the Fermi surface, and follow the density of states away from the Fermi level. At a quarter of that temperature, the middle 90% of the states at the Fermi level have gaps of 0.075 to 0.119 meV, a spread of 45% of their mean. With a transition under 1 K, that spread is unsure, and isn't among the values.", "With an eighth of the points on the mesh for the Fermi surface, λ comes out within 1%, and the transition within 0.1 K. The full mesh's density of states is within 3% of the converged one. The phonons' own mesh wasn't refined. The phonons were calculated directly at none of the wavevectors that would double the primitive cell, so an instability there could be missed.", "The remaining notes are on the crystal's structure and ground state.", "Another structure of this formula, one built by analogy with a form of NiSb₂, in space group Pnnm, lies 7 meV per atom below the crystal."]}, "run_times": {"this_property": ["PBEsol single point, 2 runs (6 atoms): 10 s (72 k-points) and 38 s (672 k-points) on 4 vCPUs (Intel Xeon).", "PBEsol relaxation (6 atoms, 270 k-points, 8 steps): 49 s on 4 vCPUs (Intel Xeon).", "PBEsol+SOC DFPT electron–phonon coupling with its ground state, Boltzmann resistivity and Eliashberg equations (6 atoms, 405 k-points, 15-point q-mesh, 7,680-point fine k- and q-mesh): 2.4 h on 60 vCPUs (Intel Xeon).", "Together these used 143 vCPU-hours."]}}